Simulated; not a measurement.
{"formula": "Ba2Pd6InBi", "space_group": "C2/m", "property": "relaxed structure and formation energy", "method": {"name": "r²SCAN", "program": "our DFT code", "known_error": "On alloys and other crystals with few anions or none in our tests, it missed measured formation enthalpies by 0.05 eV per atom and volumes by 1.5% on average. Its competing phases and elements may have used any of our builds. Put on one zero, their energies agreed within 0.13 meV per atom in nine of ten, but about one magnetic run in fifty ended in another state."}, "notes": ["A learned potential took the relaxation's first steps, and DFT finished it. No distortion of lower symmetry was looked for, except any that an order of spins or orbitals brings, so the crystal may be unstable against one.", "The values with spin–orbit coupling rest on a further run, with no atom moved. All the others leave it out. In our tests on six compounds, our DFT code and VASP differed by 0.01 eV per atom on average in the coupling's effect on the formation energy.", "The hull is built from a list of measured and predicted phases of these elements, in the same method. Most of those were relaxed by a learned potential and then loosely by DFT, which in a few left the potential's cell as it was.", "In our tests the cohesive energies of 22 transition metals missed by 0.4 eV per atom on average, and a compound carries its elements' errors in proportion.", "Without spin–orbit coupling, which lowers free atoms of Tl, Pb, Bi and Po, the cohesive energy is too high.", "The states at the Fermi level are averaged over about 0.1 eV.", "A label such as Pd1 counts that element's sites, in the structure's order.", "Our list of phases has no other structure of this formula, so none was compared."], "values": {"formation_energy_eV_per_atom": -0.558, "energy_above_hull_meV_per_atom": 93, "cohesive_energy_eV_per_atom": 3.89, "band_gap_eV": 0.0, "states_at_fermi_level_per_eV_per_atom": 0.48, "unenhanced_sommerfeld_coefficient_mJ_per_K2_per_mol_of_atoms": 1.13, "density_g_per_cm3": 8.37, "volume_Å3_per_atom": 24.53, "magnetic_order": "none", "formation_energy_with_spin_orbit_eV_per_atom": -0.547, "band_gap_with_spin_orbit_eV": 0.0, "states_at_fermi_level_with_spin_orbit_per_eV_per_atom": 0.49, "dimensions_of_bonding": 3, "is_polar": false, "nearest_neighbours_Å": {"Pd–In": 2.67, "Pd–Bi": 2.7, "Ba–Pd": 3.35}, "neighbours": {"Ba": "11 Pd at 3.35 to 3.70 Å, 2 In at 3.71 Å and 2 Bi at 3.75 Å", "Pd1": "1 In at 2.69 Å, 6 Pd (2 at 2.70, 2 at 2.77 and 2 at 3.38 Å), 1 Bi at 2.78 Å and 3 Ba (2 at 3.35 and 1 at 3.53 Å)", "Pd2": "1 In at 2.67 Å, 4 Pd at 2.70 to 2.93 Å, 1 Bi at 2.70 Å and 4 Ba at 3.48 to 3.70 Å", "In": "6 Pd (4 at 2.67 and 2 at 2.69 Å) and 4 Ba at 3.71 Å", "Bi": "6 Pd (4 at 2.70 and 2 at 2.78 Å) and 4 Ba at 3.75 Å"}, "lowest_mixture_of_other_formulas": [{"formula": "Pd3In", "space_group": "I4/mmm", "share_of_atoms": 0.4, "formation_energy_eV_per_atom": -0.503, "structure_is_from": "the Materials Project"}, {"formula": "BaPd2", "space_group": "Fd-3m", "share_of_atoms": 0.3, "formation_energy_eV_per_atom": -0.648, "structure_is_from": "the Materials Project"}, {"formula": "BaPdBi", "space_group": "P-6m2", "share_of_atoms": 0.3, "formation_energy_eV_per_atom": -0.854, "structure_is_by_analogy": true}], "energy_above_that_mixture_meV_per_atom": 93}, "structure": {"cell": {"a": 13.02, "b": 5.723, "c": 9.044, "beta": 133.28}, "sites": [["Ba", "4i", 0.2537, 0, 0.7123], ["Pd", "4i", 0.2468, 0, 0.0958], ["Pd", "8j", 0.0231, 0.2437, 0.7729], ["In", "2a", 0, 0, 0], ["Bi", "2d", 0, 0.5, 0.5]], "relaxed_in": "r²SCAN", "before_relaxation": {"source": "a calculated one from the Alexandria database", "space_group": "C2/m", "cell": {"a": 13.158, "b": 5.799, "c": 9.112, "beta": 133.36}, "sites": [["Ba", "4i", 0.2541, 0, 0.7145], ["Pd", "4i", 0.2471, 0, 0.0946], ["Pd", "8j", 0.0222, 0.2432, 0.7708], ["In", "2a", 0, 0, 0], ["Bi", "2d", 0, 0.5, 0.5]]}}, "notes_on_the_results": {"notes": ["The formation energy is relative to bcc Ba, fcc Pd (ferromagnetic in r²SCAN, unlike the real metal; the moments lower that metal by about 10 meV per Pd atom), tetragonal In and rhombohedral Bi.", "No lower state came from starting with parallel spins."]}, "run_times": {"relaxation_and_ground_state": ["The learned potential PET-MAD, first guess at the structure, which DFT may not use (10 atoms): 11 s on 4 vCPUs (AMD EPYC).", "Our DFT code, r²SCAN single point, 2 runs (10 atoms): 20 s (144 k-points, light settings) and 26 s (45 k-points, spin-polarised) on 4 vCPUs (Intel Xeon).", "Our DFT code, r²SCAN single point, 3 runs (10 atoms): from 11 s (360 k-points) to 16 s (144 k-points, spin-polarised, light settings) on 16 vCPUs (Intel Xeon), summing to 41 s.", "Our DFT code, r²SCAN relaxation (10 atoms, 180 k-points, 6 steps): 26 s on 16 vCPUs (Intel Xeon).", "Our DFT code, r²SCAN single point with band energies (10 atoms, 180 k-points, bands at 242 k-points): 26 s on 16 vCPUs (Intel Xeon).", "Our DFT code, r²SCAN single point with density of states (10 atoms, 75 k-points, 600-point k-mesh for the density of states): 18 s on 16 vCPUs (Intel Xeon).", "Our DFT code, r²SCAN+SOC single point with density of states (10 atoms, 75 k-points, 600-point k-mesh for the density of states): 58 s on 16 vCPUs (Intel Xeon).", "Together these used 49 vCPU-minutes."]}}